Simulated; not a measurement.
{"formula": "Cs2PtCl4", "space_group": "P4/mmm", "property": "relaxed structure and formation energy", "method": {"name": "r²SCAN+rVV10", "program": "dft", "known_error": "On compounds with a large volume per atom in our tests, it missed measured formation enthalpies by 0.06 eV per atom and volumes by 1.7% on average. Its competing phases and elements may have used one too. Put on one zero, their energies agreed within 0.13 meV per atom in nine of ten, but about one magnetic run in fifty ended in another state."}, "notes": ["A learned potential took the relaxation's first steps, and DFT finished it. No distortion of lower symmetry was looked for, except any that an order of spins or orbitals brings, so the crystal may be unstable against one.", "The values with spin–orbit coupling rest on a further run, with no atom moved. All the others leave it out.", "The hull is built from a list of measured and predicted phases of these elements, in the same method. Most of those were relaxed by a learned potential and then loosely by DFT, which in a few left the potential's cell as it was.", "In our tests the cohesive energies of 22 transition metals missed by 0.4 eV per atom on average, and a compound carries its elements' errors in proportion.", "The formation energy is relative to bcc Cs, fcc Pt and Cl₂ molecules.", "In our tests on compounds of Rh, Ir, Pd, Pt or Au with oxygen or a halogen, the gap in r²SCAN+rVV10 was typically 30 to 50% narrower than HSE06's, which may itself be too wide.", "With spin–orbit coupling a gap in r²SCAN+rVV10 is usually too narrow, so it needn't be nearer the real one than the gap without."], "structure": {"cell": {"a": 7.274, "c": 4.703}, "sites": [["Cs", "2e", 0, 0.5, 0.5], ["Pt", "1a", 0, 0, 0], ["Cl", "4j", 0.2251, 0.2251, 0]], "relaxed_in": "r²SCAN+rVV10", "before_relaxation": {"source": "a calculated one from the Materials Project", "space_group": "Cmcm", "cell": {"a": 10.495, "b": 10.509, "c": 9.503}, "sites": [["Cs", "8g", 0.2451, 0.2502, 0.25], ["Pt", "4a", 0, 0, 0], ["Cl", "8e", 0.2208, 0, 0], ["Cl", "8f", 0, 0.2205, 0.5066]]}}, "values": {"formation_energy_eV_per_atom": -1.647, "energy_above_hull_meV_per_atom": 45, "cohesive_energy_eV_per_atom": 3.49, "band_gap_eV": 2.35, "gap_is_direct": true, "least_direct_gap_eV": 2.35, "density_g_per_cm3": 4.02, "volume_Å3_per_atom": 35.55, "magnetic_order": "none", "formation_energy_with_spin_orbit_eV_per_atom": -1.641, "band_gap_with_spin_orbit_eV": 2.05, "least_direct_gap_with_spin_orbit_eV": 2.05, "dimensions_of_bonding": 3, "is_polar": false, "nearest_neighbours_Å": {"Pt–Cl": 2.32, "Cs–Cl": 3.49}, "neighbours": {"Cs": "8 Cl at 3.49 Å [distorted CsCl₈ cube]", "Pt": "4 Cl at 2.32 Å [PtCl₄ square]", "Cl": "1 Pt at 2.32 Å and 4 Cs at 3.49 Å"}, "lowest_mixture_of_other_formulas": [{"formula": "Cs2PtCl6", "space_group": "Fm-3m", "share_of_atoms": 0.643, "formation_energy_eV_per_atom": -1.592, "structure_is_from": "the Materials Project"}, {"formula": "CsCl", "space_group": "Pm-3m", "share_of_atoms": 0.286, "formation_energy_eV_per_atom": -2.341, "structure_is_from": "the Materials Project"}, {"formula": "Pt", "share_of_atoms": 0.071}], "energy_above_that_mixture_meV_per_atom": 45}, "measured": ["Measured on Cs2PtCl4 (Cmcm): volume 37.50 Å³/atom (diffraction)."], "notes_on_the_results": {"notes": ["The crystal's relaxation began in space group Cmcm with 14 atoms in the primitive cell, and ended within 0.03 Å of the higher symmetry of space group P4/mmm.", "Another structure of this formula, one from the Materials Project in space group Cmcm, lies 1 meV per atom above the crystal, which counts as a tie, and its volume is about 2% larger.", "The relaxed crystal is itself among the listed phases, one from the Materials Project, and the Materials Project or the COD lists a sample in that entry's space group, which needn't be the relaxed crystal's.", "No moments survive from a start with parallel spins.", "The band gap is direct, at M."]}, "run_times": {"relaxation_and_ground_state": ["r²SCAN+rVV10 single point, 3 runs: from 7 s (7 atoms, 24 k-points) to 15 s (14 atoms, 3×3×3 k-mesh, spin-polarised) on 4 vCPUs (AMD EPYC), summing to 32 s.", "r²SCAN+rVV10 relaxation, 3 runs: from 6 s (7 atoms, 144 k-points, 2 steps) to 14 s (14 atoms, 3×3×3 k-mesh, 6 steps) on 16 vCPUs (AMD EPYC), summing to 29 s.", "r²SCAN+rVV10 relaxation (7 atoms, 48 k-points, 2 steps): 7 s on 4 vCPUs (AMD EPYC).", "r²SCAN+rVV10 single point with band energies, 2 runs (7 atoms, 48 k-points): 7 s (bands at 3 k-points) and 12 s (bands at 33 k-points) on 4 vCPUs (AMD EPYC).", "r²SCAN+rVV10+SOC single point with band energies (7 atoms, 24 k-points, bands at 9 k-points): 13 s on 4 vCPUs (AMD EPYC).", "r²SCAN+rVV10+SOC single point with band energies (7 atoms, 24 k-points, with a search for the band edges over many further k-points): 11 s on 16 vCPUs (AMD EPYC).", "Together these used 15 vCPU-minutes."]}}